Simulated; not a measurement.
{"formula": "V4GaC2P", "space_group": "P-6m2", "property": "plasma frequency and Fermi velocity", "method": {"name": "r²SCAN", "program": "The DFT code and BoltzTraP2 26.3.1", "known_error": "In our tests on 28 metals, its plasma frequencies missed the measured ones by 13% in the median and were mostly too high, most of all in the magnets Fe and FeSn, at 1.7 and 2.6 times the measured."}, "notes": ["BoltzTraP2 interpolated the bands from 208 irreducible k-points. The sums over the Fermi surface are at 300 K, without spin–orbit coupling. The plasma frequency is Drude's, unscreened. All electrons are taken to have one mean free path λ, which isn't calculated. Correlations that make electrons heavier are left out."], "values": {"plasma_frequency_eV": 3.15, "rms_fermi_velocity_1e5_m_per_s": 2.92, "resistivity_times_mean_free_path_1e-16_ohm_m2": 16.3, "lowest_plasma_frequency_eV": 1.92, "highest_plasma_frequency_eV": 3.61, "resistivity_times_mean_free_path_along_best_axis_1e-16_ohm_m2": 12.7, "resistivity_times_mean_free_path_along_worst_axis_1e-16_ohm_m2": 37.2}, "structure": {"cell": {"a": 2.993, "c": 11.777}, "sites": [["V", "2g", 0, 0, 0.3601], ["V", "2h", "1/3", "2/3", 0.1758], ["Ga", "1a", 0, 0, 0], ["C", "2i", "2/3", "1/3", 0.2633], ["P", "1d", "1/3", "2/3", 0.5]], "relaxed_in": "r²SCAN", "starting_structure": "a calculated one from the Open Quantum Materials Database"}, "ground_state": {"method": "r²SCAN", "program": "dft", "energy_above_hull_meV_per_atom": 0, "magnetic_order": "none"}, "notes_on_the_results": {"notes": ["The plasma frequency is 3.61 eV in the ab plane and 1.92 along c, with a root mean square of 3.15. On their own k-mesh, these sums have 0.51 states per eV and atom at the Fermi level.", "The resistivity times λ is 12.7 × 10⁻¹⁶ Ω m² in the ab plane and 37.2 along c, with a harmonic mean of 16.3."]}, "run_times": {"this_property": ["r²SCAN single point with band energies, 2 runs (8 atoms, 676 k-points): 17 s (bands at 90 k-points) and 25 s (bands at 208 k-points) on 4 vCPUs (AMD EPYC).", "r²SCAN single point with band energies (8 atoms, 676 k-points, bands at 320 k-points): 16 s on 16 vCPUs (AMD EPYC).", "BoltzTraP2, band interpolation and Boltzmann transport, 2 runs (8 atoms, 6 bands): 5 s (90 irreducible k-points) and 6 s (208 irreducible k-points) on 4 vCPUs (AMD EPYC).", "Together these used 7.8 vCPU-minutes."]}}